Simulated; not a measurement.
{"formula": "C10H13NO", "space_group": "P1", "property": "spin–orbit splittings at the band edges", "method": {"name": "r²SCAN with spin–orbit coupling", "program": "dft", "known_error": "In our tests on 11 semiconductors with no atom heavier than tellurium, r²SCAN's split-off energies were typically 5% under the measured ones (in Carrier and Wei, arXiv:cond-mat/0403409), while its gaps are usually too narrow, and its spin splittings have had only one test against measurement (Sakano et al., arXiv:1205.3005)."}, "notes": ["The bands, and so the gap, were made self-consistent with spin–orbit coupling, with no atom moved.", "Coordinates of k are in the reciprocal axes of the conventional cell.", "The remaining notes are on the crystal's structure and ground state.", "In a crystal of molecules, the gap in r²SCAN+rVV10 was typically 35 to 45% narrower than by G₀W₀ in our tests."], "values": {"r²SCAN_gap_without_the_coupling_eV": 4.33, "r²SCAN_gap_with_the_coupling_eV": 4.33, "valence_top_at": "zone-boundary point k = (0, 0.5, −0.5)", "conduction_bottom_at": "Γ", "valence_spin_splitting_meV": 0, "valence_spin_splitting_coefficient_α_eV_Å": "under 0.05", "conduction_spin_splitting_meV": 0, "conduction_spin_splitting_coefficient_α_eV_Å": "under 0.05"}, "structure": {"cell": {"a": 5.194, "b": 9.316, "c": 9.653, "alpha": 94.76, "beta": 104.43, "gamma": 105.5}, "sites": [["C", "1a", 0, 0, 0], ["C", "1a", -0.0077, 0.143, 0.3704], ["C", "1a", 0.0304, 0.1455, 0.9366], ["C", "1a", 0.0888, 0.4237, 0.2757], ["C", "1a", 0.1437, 0.5744, 0.2218], ["C", "1a", 0.2581, 0.2454, 0.4136], ["C", "1a", 0.2777, 0.7012, 0.3514], ["C", "1a", 0.3059, 0.3847, 0.3667], ["C", "1a", 0.3315, 0.5834, 0.121], ["C", "1a", 0.3919, 0.7319, 0.0634], ["C", "1a", 0.6054, 0.0326, 0.7149], ["C", "1a", 0.6636, 0.4127, 0.831], ["C", "1a", 0.7039, 0.5515, 0.7828], ["C", "1a", 0.754, 0.1591, 0.8441], ["C", "1a", 0.7748, 0.1812, 0.2809], ["C", "1a", 0.7931, 0.3096, 0.79], ["C", "1a", 0.8228, 0.3204, 0.2334], ["C", "1a", 0.8758, 0.5899, 0.6937], ["C", "1a", 0.9635, 0.3488, 0.6992], ["C", "1a", 1.005, 0.4877, 0.6517], ["H", "1a", 0.0656, 0.2708, 0.6644], ["H", "1a", 0.1169, 0.2416, 0.0249], ["H", "1a", 0.1388, 0.5155, 0.5816], ["H", "1a", 0.1792, 0.1572, 0.8724], ["H", "1a", 0.2003, -0.0027, 0.0676], ["H", "1a", 0.2006, 0.7471, -0.0027], ["H", "1a", 0.1919, 0.8402, 0.497], ["H", "1a", 0.2294, 0.4901, 0.0307], ["H", "1a", 0.4291, 0.2177, 0.4848], ["H", "1a", 0.4911, 0.8274, 0.1517], ["H", "1a", 0.532, 0.7353, -0.0044], ["H", "1a", 0.5135, 0.4642, 0.4026], ["H", "1a", 0.525, 0.5647, 0.1808], ["H", "1a", 0.5284, 0.3838, 0.9004], ["H", "1a", 0.5659, 0.1032, 0.249], ["H", "1a", 0.5974, 0.6289, 0.8135], ["H", "1a", 0.6105, 0.1509, 0.9111], ["H", "1a", 0.6512, 0.3491, 0.1637], ["H", "1a", 0.6713, 0.8913, 0.5624], ["H", "1a", 0.8585, 0.9902, 0.0677], ["H", "1a", 0.9076, 0.6982, 0.6566], ["H", "1a", 0.8986, 0.7228, 0.3664], ["H", "1a", 0.9206, 0.901, 0.9153], ["H", "1a", 0.9738, 0.0057, 0.6893], ["H", "1a", 0.9443, 0.5871, 0.1618], ["H", "1a", 0.9546, 0.0344, 0.407], ["O", "1a", 0.3463, 0.9913, 0.6686], ["O", "1a", 0.5349, 0.7448, 0.4045], ["N", "1a", 0.1091, 0.7599, 0.4058], ["N", "1a", 0.7629, 0.973, 0.6525]], "relaxed_in": "r²SCAN+rVV10", "starting_structure": "a measured one from the Crystallography Open Database"}, "ground_state": {"method": "r²SCAN+rVV10", "program": "dft", "energy_above_hull_meV_per_atom": 106, "magnetic_order": "none"}, "notes_on_the_results": {"notes": ["Without the coupling, neither edge is a threefold level that lies clear of the other bands, so no split-off energy is given.", "Spins at the valence edge: the band's two branches lie within 1 meV of each other. Near the zone-boundary point k = (0, 0.5, −0.5) they have no splitting that is linear in k, or one with a coefficient under 0.05 eV Å.", "Spins at the conduction edge: the band's two branches lie within 1 meV of each other. Near Γ they have no splitting that is linear in k, or one with a coefficient under 0.05 eV Å.", "The remaining notes are on the crystal's structure and ground state.", "Its volume ends 6% smaller than in the measured structure from which it began. The calculation leaves out thermal and zero-point expansion."]}, "run_times": {"this_property": ["r²SCAN single point, 2 runs (50 atoms): 8 s (24 k-points) and 19 s (96 k-points) on 16 vCPUs.", "r²SCAN single point with band energies, 2 runs (50 atoms, 24 k-points): 19 s (bands at 54 k-points) and 22 s (bands at 114 k-points) on 16 vCPUs (AMD EPYC).", "r²SCAN+SOC single point with band energies (50 atoms, 24 k-points, with a search for the band edges over many further k-points): 1.9 min on 16 vCPUs (AMD EPYC).", "Together these used 48 vCPU-minutes."]}}